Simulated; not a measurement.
{"reaction": "TiCl3(OAc) → TiCl3 + OAc", "what": "Loss of OAc from (acetato)trichlorotitanium as a radical, in the gas", "ligands": {"OAc": "acetato"}, "about": "Each species is calculated as one uncharged molecule in vacuum, in its lowest form found, whatever its form in a real solid, liquid or vapour. Molecules are chosen to fill series, and some have never been made.", "series": ["Loss of OAc from MCl3(OAc) as a radical, in the gas", "Loss of X from TiCl3X as a radical, in the gas"], "method": {"program": "The DFT code, in Gaussian basis sets, with all electrons and scalar relativity (X2C).", "structures": "Shapes, conformers and spins were searched with the learned potential OrbMol-v2. The lowest few of each spin were then relaxed in PBE0-D3(BJ), which also gave the harmonic vibrations. That used x2c-TZVPPall on C and H, and the energies' basis on other atoms.", "energies": "Single points on those structures, each with a search for lower electronic states, in x2c-TZVPPall (quadruple zeta from K on) with added diffuse functions, and with no counterpoise correction. Open shells are unrestricted, and so is a singlet where that lowers it. Each species has the spin that is lowest in ωB97M-V, which is the main method. ωB97M(2) is a double hybrid. Its second-order term can fail badly for a partly filled d shell, above all in the first row.", "CCSD(T)": "On restricted Hartree–Fock orbitals, in x2c-TZVPPall, plus MP2's change on going to x2c-QZVPPall with added diffuse functions. Hf to Hg instead have cc-pwCVTZ-PP and cc-pwCVQZ-PP, with core potentials. The valence is correlated, with any shells just under it, and the rest is frozen. It isn't extrapolated to a complete basis. Where CCSD(T)'s reference wasn't Hartree–Fock's lowest determinant, both runs of MP2 kept that reference, by maximum overlap. ", "thermal_terms": "An ideal gas at 1 bar, of rigid rotors with PBE0-D3(BJ)'s unscaled harmonic vibrations. The entropy of modes under about 100 cm⁻¹ is damped by Grimme's formula. Only one conformer counts, so entropies and free energies of floppy molecules are rough. All the methods share these terms, and the spin–orbit shift.", "charges_and_bond_orders": "Intrinsic charges and spin populations come from the DFT code's own form of intrinsic atomic orbitals, and bond orders are Wiberg–Mayer indices in similar orbitals.", "spin_orbit_coupling": "Only degenerate radicals' first-order lowering is counted, from their PBE0 orbitals, or for a free atom from the DFT code's built-in PBE atom."}, "check_against_measurements": "This reaction counts as unchecked, as the check had too few cases like it. On 30 measured transition metals' bond enthalpies (nearly all to F, Cl or methyl, and none of them to Zr or Hf), ωB97M-V is off by a mean of 18 kJ/mol (4.8%), and passes the marks that were set beforehand.", "check_of_the_search": "Of 139 random reactions that were searched again, with 2.5 times the effort and other random starts, 0 of 263 species and 2 of 32 saddles came out over 4 kJ/mol lower. The largest fall in a barrier was 41 kJ/mol (13%). The reaction enthalpies moved by a mean of 0.1 kJ/mol (0.04%). That leaves out 1 whose repeat hadn't ended.", "doubts": ["Some of these results are doubtful; see the notes after them."], "products_less_reactants": {"enthalpy_at_298_K_kJ_per_mol": {"ωB97M-V": 376.6, "PBE0-D3(BJ)": 371.5, "r²SCAN-D4": 390.9, "ωB97M(2)": 400.6, "CCSD(T)": 406.7}, "agreement": "The 5 values agree on its sign. They span 35 kJ/mol, or 9% of ωB97M-V's.", "its_parts_kJ_per_mol": {"ωB97M-V electronic energy": 387.3, "spin–orbit shift": 0.0, "PBE0-D3(BJ) zero-point energy": -11.9, "heating to 298 K": 1.2}, "PBE0-D3(BJ)_entropy_at_298_K_J_per_mol_K": 181, "ωB97M-V_Gibbs_energy_at_1_bar_kJ_per_mol": {"298 K": 323, "500 K": 285, "700 K": 248}, "D3(BJ)_dispersion's_part_of_PBE0's_value_kJ_per_mol": 12.6}, "the_broken_bond_in_PBE0-D3(BJ)": {"ligand": "OAc", "binds": "by 2 of its 2 possible donor atoms", "distances_Å": {"Ti–O": [2.0, 2.093]}, "sum_of_those_bonds'_orders": 0.92, "ligand's_intrinsic_charge_e": -0.39, "ligand's_Bader_charge_e": -0.59, "electronic_energy_to_part_the_unrelaxed_fragments_kJ_per_mol": 435, "their_relaxation_afterwards_kJ_per_mol": {"the rest": -46, "the ligand": -6}}, "ceilings_on_the_rate": {"method": "A rough ceiling, as no path was searched: the equilibrium constant, times the rate at which the two products would rejoin if every collision of hard spheres 5 Å across did so, and at most kT/h. A barrier to rejoining, a change of spin or the need to line up makes the real rate lower, perhaps by powers of ten. It's the forward rate alone, in the high-pressure limit, so a small molecule at a reactor's pressure can be far slower, and a surface far faster. The rates aren't checked against measurements, and an error of 10 kJ/mol changes one 8-fold at 300 °C. The methods share their entropies, whose error can be tenfold too, and isn't in the spread.", "200 °C": {"log10_of_the_rate_per_s": {"ωB97M-V": -22.2, "PBE0-D3(BJ)": -21.7, "r²SCAN-D4": -23.8, "ωB97M(2)": -24.9, "CCSD(T)": -25.6}, "spread_across_methods_in_powers_of_ten": 3.9, "in_ωB97M-V": {"set_by": "the products' parting", "ΔH_kJ_per_mol": 375, "log10_of_the_prefactor_of_exp(−ΔH/RT)_per_s": 19.1}}, "300 °C": {"log10_of_the_rate_per_s": {"ωB97M-V": -15.0, "PBE0-D3(BJ)": -14.6, "r²SCAN-D4": -16.3, "ωB97M(2)": -17.2, "CCSD(T)": -17.8}, "spread_across_methods_in_powers_of_ten": 3.2, "in_ωB97M-V": {"set_by": "the products' parting", "ΔH_kJ_per_mol": 374, "log10_of_the_prefactor_of_exp(−ΔH/RT)_per_s": 19.0}}, "400 °C": {"log10_of_the_rate_per_s": {"ωB97M-V": -10.0, "PBE0-D3(BJ)": -9.6, "r²SCAN-D4": -11.1, "ωB97M(2)": -11.8, "CCSD(T)": -12.3}, "spread_across_methods_in_powers_of_ten": 2.7, "in_ωB97M-V": {"set_by": "the products' parting", "ΔH_kJ_per_mol": 373, "log10_of_the_prefactor_of_exp(−ΔH/RT)_per_s": 19.0}}}, "species": [{"species": "TiCl3(OAc)", "name": "(acetato)trichlorotitanium", "formula": "C2H3Cl3O2Ti", "spin": "singlet", "starts_relaxed": {"by the learned potential": 24, "by DFT, until clearly higher": 1}, "in_PBE0-D3(BJ)": {"bonds_to_the_centre": [{"ligand": "Cl", "count": 2, "distances_Å": {"Ti–Cl": 2.173}, "bond_order": 1.08, "relaxed_force_constant_N_per_m": 242, "ligand's_intrinsic_charge_e": -0.3}, {"ligand": "Cl", "count": 1, "distances_Å": {"Ti–Cl": 2.191}, "bond_order": 1.04, "relaxed_force_constant_N_per_m": 235, "ligand's_intrinsic_charge_e": -0.32}, {"ligand": "OAc", "count": 1, "binds": "by 2 of its 2 possible donor atoms", "distances_Å": {"Ti–O": [2.0, 2.093]}, "sum_of_those_bonds'_orders": 0.92, "ligand's_intrinsic_charge_e": -0.39}], "angles_degrees": {"Cl–Ti–Cl": [102, 103, 113], "Cl–Ti–O": [89, 92, 94, 119, 123, 152], "O–Ti–O": [63]}, "centre's_charge_e": {"intrinsic": 1.31, "Bader": 2.17}, "dipole_moment_D": 4.25, "highest_filled_level_eV": -8.98, "orbital_gap_eV": 5.54, "zero_point_energy_kJ_per_mol": 146.8, "entropy_at_298_K_J_per_mol_K": 437, "strongest_harmonic_infrared_bands_[cm⁻¹,km/mol]": [[453, 255], [502, 202], [735, 146], [1510, 269], [1597, 257]], "atoms_Å": "Ti 0.000 0.000 0.000; Cl 0.047 -1.917 -1.023; Cl -1.431 1.149 -1.197; Cl 1.831 1.145 -0.265; O 0.671 -0.804 1.812; C -0.391 -0.403 2.351; C -0.722 -0.650 3.772; O -1.201 0.227 1.583; H 0.171 -0.921 4.329; H -1.208 0.226 4.199; H -1.435 -1.478 3.814"}}, {"species": "TiCl3", "name": "titanium trichloride", "formula": "Cl3Ti", "spin": "doublet", "⟨S²⟩_in_ωB97M-V": 0.753, "starts_relaxed": {"by the learned potential": 16, "by DFT, until clearly higher": 5}, "in_PBE0-D3(BJ)": {"bonds_to_the_centre": [{"ligand": "Cl", "count": 3, "distances_Å": {"Ti–Cl": 2.19}, "bond_order": 0.99, "relaxed_force_constant_N_per_m": 248, "ligand's_intrinsic_charge_e": -0.4}], "angles_degrees": {"Cl–Ti–Cl": [120]}, "centre's_charge_e": {"intrinsic": 1.18, "Bader": 1.81}, "centre's_intrinsic_spin_population": 1.08, "dipole_moment_D": 0.0, "highest_filled_level_eV": -7.67, "orbital_gap_eV": 4.49, "zero_point_energy_kJ_per_mol": 9.9, "entropy_at_298_K_J_per_mol_K": 333, "strongest_harmonic_infrared_bands_[cm⁻¹,km/mol]": [[503, 340]], "atoms_Å": "Ti 0.000 0.000 0.000; Cl 0.498 -2.129 0.122; Cl -1.982 0.623 -0.694; Cl 1.484 1.506 0.572"}}, {"species": "OAc", "name": "the neutral radical of the acetato ligand", "formula": "C2H3O2", "smiles": "CC([O])=O", "spin": "doublet", "⟨S²⟩_in_ωB97M-V": 0.757}], "notes_on_the_results": {"doubts": ["ωB97M-V's reaction energy is 30 kJ/mol below CCSD(T)'s 417 (both electronic), so the main value is unsure.", "The DFT code warned of OAc in CCSD(T) (other roots, reference not lowest), so that method's value is less sure."]}, "run_times": ["search over shapes, conformers and spins, with the learned potential OrbMol-v2, 3 runs (4 to 11 atoms): 17 to 47 s each on 4 vCPUs (AMD EPYC).", "PBE0-D3(BJ) relaxations and vibrations, in the DFT code (11 atoms): 159 s on 8 vCPUs (AMD EPYC).", "single points in four functionals, with PBE0's charges and bond orders, in the DFT code (11 atoms): 131 s on 8 vCPUs (AMD EPYC).", "PBE0-D3(BJ) relaxations and vibrations, in the DFT code, 2 runs (4 to 7 atoms): 73 to 280 s each on 4 vCPUs (AMD EPYC).", "single points in four functionals, with PBE0's charges and bond orders, in the DFT code, 2 runs (4 to 7 atoms): 21 to 59 s each on 4 vCPUs (AMD EPYC).", "CCSD(T) in a triple-zeta basis, and MP2 in a quadruple-zeta one, in the DFT code (11 atoms): 206 s on 16 vCPUs (AMD EPYC).", "CCSD(T) in a triple-zeta basis, and MP2 in a quadruple-zeta one, in the DFT code, 3 runs (4 to 7 atoms): 58 to 104 s each on 8 vCPUs (AMD EPYC, Intel Xeon).", "PBE0-D3(BJ) single points of the two unrelaxed fragments, in the DFT code (4 atoms): 16 s on 4 vCPUs (AMD EPYC)."]}